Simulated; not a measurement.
{"formula": "NaLi2Sb", "space_group": "Fm-3m", "property": "effective masses", "method": {"name": "r²SCAN without spin–orbit coupling or phonons, as the bare bands' conductivity masses, averaged over each edge's carriers at 300 K", "program": "The DFT code and BoltzTraP2 26.3.1", "known_error": "In our tests against HSE06 with spin–orbit coupling, r²SCAN's mean masses were 8% off for the electrons of 12 semiconductors and 13% off for the holes of nine, which were mostly too light."}, "notes": ["The distance to the next band is the least at one k-point, among the states within 0.1 eV of the edge.", "Spin–orbit coupling on its heavy atoms can change the masses markedly.", "Spin–orbit coupling splits a degenerate valence top, and in our tests on nine cubic crystals made the holes' density-of-states mass 1.8 times lighter.", "The remaining notes are on the crystal's structure and ground state.", "With spin–orbit coupling a gap in r²SCAN is usually too narrow, so it needn't be nearer the real one than the gap without."], "caution": "The crystal's structure or ground state is in some doubt; see the notes after the results.", "values": {"electron_mass_mₑ": 0.29, "electron_density_of_states_mass_mₑ": 0.63, "effective_density_of_conduction_states_at_300_K_per_cm3": 1.3e+19, "conduction_bottom_at": "X", "distance_to_the_next_conduction_band_eV": 1.64, "hole_mass_mₑ": 0.43, "hole_density_of_states_mass_mₑ": 1.5, "effective_density_of_valence_states_at_300_K_per_cm3": 4.8e+19, "valence_top_at": "Γ", "distance_to_the_next_valence_band_eV": 0.0}, "structure": {"cell": {"a": 6.809}, "sites": [["Na", "4a", 0, 0, 0], ["Li", "8c", 0.25, 0.25, 0.25], ["Sb", "4b", 0.5, 0.5, 0.5]], "relaxed_in": "r²SCAN", "starting_structure": "a calculated one from the Materials Project"}, "ground_state": {"method": "r²SCAN", "program": "dft", "energy_above_hull_meV_per_atom": 0, "magnetic_order": "none"}, "notes_on_the_results": {"notes": ["Three bands meet at the valence top.", "The remaining notes are on the crystal's structure and ground state.", "Without spin–orbit coupling, a narrow gap in r²SCAN of a compound of Sb, Te, Hg or Tl can be too wide as well as too narrow."]}, "run_times": {"this_property": ["r²SCAN single point with band energies, 6 runs (4 atoms, 5×5×5 k-mesh): from 4 s (bands at 35 k-points) to 6 s (bands at 320 k-points) on 4 vCPUs (AMD EPYC), summing to 29 s.", "BoltzTraP2, band interpolation and Boltzmann transport (4 atoms, 4 bands, 527 irreducible k-points): 26 s on 4 vCPUs (Intel Xeon).", "Together these used 3.7 vCPU-minutes."]}}